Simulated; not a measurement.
{"material": "amorphous SiO₂/largely crystalline HfO₂ with an oxide layer of 50% Ag and 50% Lu, at 10.9×10¹⁴ cations/cm²", "family": "thinner and thicker dipole layers between amorphous silica and largely crystalline hafnia", "design": {"dopant": "Lu", "codopant": "Ag", "share": 50, "cations": 12}, "added_cations_1e14_per_cm2": {"Ag": 5.44, "Lu": 5.44}, "method": "Learned potentials made this structure. NEP89 quenched the two films, and PET-MAD relaxed them, and then, with every mass set to 25 u, melted the middle of the stack at 5000 K, held it at 3200 K for 4.5 ps, cooled it to 1400 K in 9 ps and then to 100 K, and relaxed it. r²SCAN at 500 eV (PAW, Γ point, dipole correction) then relaxed it for up to 12 steps, towards 0.12 eV/Å. Atoms tagged 0 stayed where the potentials put them, and those tagged 2 moved as one body. The undoped stacks' and crystalline oxides' values were calculated beforehand in the DFT code, with the same PAW files. A threshold shift is the vacuum step of a blank, which is the same stack with a layer of HfO₂, less this stack's. The blank's layer has as many cations as this one. What HSE06 adds to the blank is taken from a blank with eight. No cell was tested for whether bonds still join the silica to the hafnia.", "check_against_measurements": "At this dose the method failed its check. With La, Al and Y, mean shifts from the blank were 0.37 V off, where predicting no shift gives 0.29, though the three came out in the measured order. From the stack with no layer, which wasn't the check's zero, they were 0.20 V off. The measured values were interpolated or scaled from other doses, and the other elements and quantities are unchecked at this one. No measured shift was compared for Ag. No measured shift was compared for Lu.", "limits": "There is no silicon channel, gate metal or fixed charge, and the layer was put at the interface by hand. The potentials have no explicit long-range electrostatics. PET-MAD's energies favour large dipoles more than r²SCAN's do, so it probably exaggerates differences between layers. The slab's free faces can set its gap. The melt's height is fixed by an assumed volume for each oxide, which the added thickness mostly repeats.", "note": "This is one small glass. Its step scatters from glass to glass by 0.6 to 1.2 V, depending on the layer, so only the mean of many is a prediction. A state's shares are as the DFT code divides it among the atoms, and another division would give other shares.", "zero_of_the_shifts": "The blank only adds HfO₂ to HfO₂, which should shift nothing, yet its vacuum step lies 0.41 ± 0.05 V from that of the stack with no layer, for an unknown cause. So the zero of these shifts is unsure by about that much, and those from the blank were mostly more negative than the measured ones.", "threshold_shift_of_all_cells_V": {"mean": -1.001, "standard_error": 0.092, "cells": 122, "mean_from_the_stack_with_no_layer": -0.573}, "r2SCAN": {"vacuum_step_hafnia_less_silica_eV": -0.787, "slab_gap_eV": 2.372, "highest_filled_state_shares": {"O": 0.42, "Si": 0.01, "Hf": 0.01, "Ag": 0.55, "Lu": 0.01}, "lowest_empty_state_shares": {"O": 0.43, "Si": 0.03, "Hf": 0.03, "Ag": 0.47, "Lu": 0.04}, "threshold_shift_V": -0.991, "largest_force_left_eV_per_angstrom": 0.079, "dopants": {"Ag": {"effective_coordination_number": 2.63, "oxygen_bond_angstrom": 2.243, "share_of_its_oxygens_on_Si": 0.47, "share_of_its_oxygens_on_Hf": 0.6}, "Lu": {"effective_coordination_number": 4.95, "oxygen_bond_angstrom": 2.19, "share_of_its_oxygens_on_Si": 0.36, "share_of_its_oxygens_on_Hf": 0.76}}, "Si_O_Si_bridges": 41, "oxygens_on_one_Si": 14, "O_O_bonds": 0}, "structure_from_the_learned_potentials": {"cell_angstrom": [10.5, 10.5, 30.0], "elements": "O O O Si O O Si Si O O O O O O Si O O Si Si O O O Si O O Si Si Si Si O O O Si Si O O O O O O O O O Si O Si O O O O O O Si Si Si O Si O Si O Si O O Si O Si Si O O O O O O O Hf O O O Hf O O O Hf O O O O Hf Hf Hf O Hf Hf Hf O Hf Hf O Hf O Hf Hf O O O Hf Hf O O O O O Hf O O O Hf O O O Hf Hf O Hf O Hf Hf O O O O O O O O O Hf O O O O O O O O Ag O Ag O O Lu O O Lu O Ag Lu Ag Lu O Lu Lu O Ag O Ag O O", "tags": "001010111011001110000110000011110101011110001100110011000111111100001100212122211211121222112121112111212212211112122212222121111112221122221212111111111111111111111111", "positions_angstrom": [[1.993, 1.491, 8.879], [4.124, 2.274, 7.482], [3.385, 6.151, 9.779], [9.264, 4.665, 5.958], [1.044, 9.651, 12.306], [5.684, 2.677, 5.451], [5.122, 9.527, 9.396], [1.122, 8.576, 16.218], [8.319, 0.86, 10.347], [8.797, 4.752, 7.512], [7.916, 6.763, 10.776], [9.1, 2.795, 12.327], [2.145, 7.383, 7.942], [10.11, 0.345, 8.634], [6.826, 5.559, 10.612], [0.758, 7.929, 10.335], [5.523, 6.407, 11.026], [0.971, 0.713, 7.872], [4.201, 2.12, 5.876], [4.209, 0.537, 5.514], [8.827, 8.846, 5.968], [3.112, 3.608, 9.796], [8.732, 10.339, 9.196], [0.707, 1.694, 6.589], [6.186, 9.282, 5.947], [2.077, 8.446, 6.71], [9.853, 7.606, 6.277], [4.667, 9.713, 6.335], [0.649, 2.648, 16.536], [6.941, 9.332, 11.844], [7.063, 4.376, 11.677], [6.768, 4.894, 9.119], [0.854, 7.152, 8.907], [8.154, 2.284, 11.117], [7.365, 2.613, 7.582], [0.466, 7.223, 15.631], [4.688, 10.034, 7.924], [3.972, 8.629, 10.112], [2.21, 4.924, 11.773], [0.978, 5.551, 9.415], [3.526, 7.25, 12.238], [10.065, 7.369, 7.904], [2.804, 2.816, 5.303], [7.881, 3.848, 8.499], [5.326, 0.304, 10.381], [6.071, 0.253, 11.843], [1.689, 9.894, 7.314], [1.978, 3.761, 7.58], [1.366, 1.624, 17.579], [6.389, 8.51, 9.483], [3.549, 8.567, 6.034], [7.71, 10.076, 7.971], [4.149, 7.158, 10.739], [2.443, 6.181, 12.795], [2.926, 2.761, 8.449], [8.186, 3.61, 5.285], [1.425, 3.113, 6.195], [8.881, 8.969, 10.008], [0.393, 8.213, 11.94], [6.823, 1.724, 11.996], [7.548, 8.343, 10.659], [5.124, 0.27, 13.166], [2.723, 8.855, 15.914], [2.329, 5.001, 10.141], [9.304, 6.249, 5.541], [7.235, 2.443, 5.959], [7.643, 9.903, 6.36], [7.726, 0.898, 5.669], [8.545, 3.234, 9.826], [1.062, 6.989, 12.842], [0.268, 4.088, 5.624], [0.856, 7.983, 5.726], [8.308, 4.836, 24.663], [9.444, 4.663, 21.025], [1.764, 3.083, 24.287], [8.064, 0.209, 14.622], [8.306, 1.336, 24.658], [0.292, 10.084, 22.901], [9.678, 8.333, 23.188], [4.273, 1.342, 21.121], [6.89, 1.139, 19.868], [0.29, 3.085, 22.9], [7.775, 7.125, 17.703], [1.975, 8.598, 20.41], [1.164, 6.246, 20.0], [3.015, 10.091, 22.704], [0.298, 9.91, 15.778], [1.764, 10.084, 24.289], [1.764, 6.582, 24.282], [7.015, 6.584, 24.29], [1.855, 0.96, 20.282], [10.361, 4.814, 19.321], [4.43, 8.336, 23.185], [3.381, 10.069, 20.56], [3.058, 8.336, 24.655], [8.198, 10.088, 20.341], [5.208, 4.834, 18.944], [4.387, 8.31, 21.05], [7.011, 3.083, 24.287], [1.084, 8.62, 17.842], [3.02, 2.88, 20.581], [3.058, 6.758, 20.563], [0.616, 1.335, 24.715], [6.588, 4.832, 20.298], [3.059, 4.833, 24.653], [9.678, 1.334, 23.188], [8.879, 10.482, 16.382], [5.867, 8.338, 24.715], [5.54, 3.083, 22.897], [9.44, 6.617, 18.796], [9.43, 1.328, 21.013], [4.644, 1.23, 16.362], [5.638, 1.502, 18.245], [3.017, 6.586, 22.699], [9.668, 2.008, 16.293], [5.543, 6.586, 22.901], [4.426, 1.333, 23.187], [0.617, 4.837, 24.713], [7.181, 0.979, 16.992], [8.266, 10.084, 22.704], [7.014, 10.084, 24.287], [9.676, 4.834, 23.188], [8.309, 8.334, 24.661], [0.154, 1.559, 19.43], [0.618, 8.331, 24.714], [7.978, 4.321, 13.472], [0.251, 8.033, 19.542], [9.573, 8.645, 21.016], [2.852, 5.66, 14.265], [8.434, 5.635, 16.518], [4.129, 10.48, 18.696], [8.265, 6.584, 22.705], [0.293, 6.583, 22.893], [5.866, 4.834, 24.712], [6.396, 3.397, 17.955], [1.225, 3.387, 19.83], [4.429, 4.834, 23.183], [5.864, 1.333, 24.714], [3.012, 3.08, 22.7], [3.057, 1.336, 24.663], [3.894, 4.787, 20.949], [8.262, 3.088, 22.703], [4.17, 2.976, 18.938], [5.545, 10.085, 22.894], [9.721, 5.103, 14.092], [4.202, 7.421, 16.823], [1.468, 2.961, 15.185], [0.5, 2.423, 13.303], [8.289, 8.478, 16.315], [7.166, 3.175, 14.866], [8.154, 3.566, 16.818], [9.546, 10.424, 18.757], [5.992, 6.276, 17.659], [8.922, 7.183, 14.518], [9.401, 8.123, 12.596], [7.066, 7.028, 20.783], [6.238, 1.237, 14.859], [3.06, 10.116, 12.786], [2.944, 0.236, 16.968], [3.74, 6.27, 18.82], [0.969, 5.182, 15.245], [7.841, 3.15, 20.6], [7.424, 8.629, 19.216], [5.086, 6.009, 14.302], [9.207, 3.099, 18.858], [9.743, 10.485, 13.265], [7.191, 6.096, 13.938], [0.437, 4.187, 17.148]]}, "structure_after_r2SCAN": {"cell_angstrom": [10.5, 10.5, 30.0], "elements": "O O O Si O O Si Si O O O O O O Si O O Si Si O O O Si O O Si Si Si Si O O O Si Si O O O O O O O O O Si O Si O O O O O O Si Si Si O Si O Si O Si O O Si O Si Si O O O O O O O Hf O O O Hf O O O Hf O O O O Hf Hf Hf O Hf Hf Hf O Hf Hf O Hf O Hf Hf O O O Hf Hf O O O O O Hf O O O Hf O O O Hf Hf O Hf O Hf Hf O O O O O O O O O Hf O O O O O O O O Ag O Ag O O Lu O O Lu O Ag Lu Ag Lu O Lu Lu O Ag O Ag O O", "tags": "001010111011001110000110000011110101011110001100110011000111111100001100212122211211121222112121112111212212211112122212222121111112221122221212111111111111111111111111", "positions_angstrom": [[1.993, 1.491, 8.879], [4.124, 2.274, 7.482], [3.381, 6.152, 9.765], [9.264, 4.665, 5.958], [0.966, 9.704, 12.256], [5.684, 2.677, 5.451], [5.135, 9.51, 9.383], [0.951, 8.654, 16.106], [8.264, 0.897, 10.321], [8.797, 4.752, 7.512], [7.911, 6.742, 10.722], [9.059, 2.801, 12.316], [2.145, 7.383, 7.942], [10.11, 0.345, 8.634], [6.814, 5.547, 10.565], [0.75, 7.936, 10.322], [5.518, 6.379, 11.007], [0.971, 0.713, 7.872], [4.201, 2.12, 5.876], [4.209, 0.537, 5.514], [8.827, 8.846, 5.968], [3.106, 3.612, 9.797], [8.722, 10.364, 9.197], [0.707, 1.694, 6.589], [6.186, 9.282, 5.947], [2.077, 8.446, 6.71], [9.853, 7.606, 6.277], [4.667, 9.713, 6.335], [0.465, 2.704, 16.421], [6.91, 9.32, 11.825], [7.05, 4.315, 11.584], [6.746, 4.886, 9.073], [0.854, 7.152, 8.907], [8.096, 2.323, 11.106], [7.365, 2.613, 7.582], [0.318, 7.275, 15.556], [4.688, 10.034, 7.924], [3.987, 8.618, 10.101], [2.198, 4.958, 11.768], [0.974, 5.549, 9.405], [3.542, 7.253, 12.232], [10.065, 7.369, 7.904], [2.804, 2.816, 5.303], [7.881, 3.848, 8.499], [5.336, 0.306, 10.336], [6.045, 0.241, 11.808], [1.689, 9.894, 7.314], [1.978, 3.761, 7.58], [1.152, 1.68, 17.482], [6.401, 8.493, 9.464], [3.549, 8.567, 6.034], [7.71, 10.076, 7.971], [4.152, 7.148, 10.732], [2.425, 6.221, 12.784], [2.926, 2.761, 8.449], [8.186, 3.61, 5.285], [1.425, 3.113, 6.195], [8.875, 8.996, 10.013], [0.356, 8.246, 11.916], [6.776, 1.719, 11.987], [7.554, 8.333, 10.654], [5.043, 0.249, 13.087], [2.547, 8.928, 15.777], [2.325, 5.008, 10.138], [9.304, 6.249, 5.541], [7.235, 2.443, 5.959], [7.643, 9.903, 6.36], [7.726, 0.898, 5.669], [8.57, 3.247, 9.811], [1.058, 7.047, 12.822], [0.268, 4.088, 5.624], [0.856, 7.983, 5.726], [8.049, 4.891, 24.511], [9.2, 4.715, 20.877], [1.505, 3.138, 24.135], [7.892, 0.241, 14.511], [8.047, 1.391, 24.506], [0.034, 10.139, 22.749], [9.42, 8.388, 23.036], [4.039, 1.396, 20.972], [6.658, 1.195, 19.729], [0.032, 3.14, 22.748], [7.554, 7.191, 17.578], [1.738, 8.657, 20.285], [0.938, 6.317, 19.845], [2.757, 10.146, 22.552], [0.119, 9.975, 15.645], [1.506, 10.139, 24.137], [1.506, 6.637, 24.13], [6.757, 6.638, 24.138], [1.622, 1.027, 20.167], [10.142, 4.886, 19.2], [4.172, 8.391, 23.033], [3.144, 10.13, 20.402], [2.8, 8.391, 24.503], [7.968, 10.153, 20.203], [4.974, 4.892, 18.829], [4.156, 8.373, 20.891], [6.753, 3.138, 24.135], [0.907, 8.709, 17.724], [2.791, 2.936, 20.433], [2.824, 6.822, 20.412], [0.357, 1.39, 24.563], [6.342, 4.911, 20.191], [2.8, 4.888, 24.501], [9.42, 1.389, 23.036], [8.698, 10.541, 16.271], [5.609, 8.392, 24.563], [5.282, 3.138, 22.745], [9.206, 6.688, 18.673], [9.189, 1.381, 20.873], [4.467, 1.323, 16.212], [5.425, 1.573, 18.103], [2.758, 6.64, 22.547], [9.491, 2.076, 16.129], [5.284, 6.64, 22.749], [4.167, 1.388, 23.035], [0.359, 4.892, 24.561], [6.999, 1.061, 16.866], [8.008, 10.139, 22.552], [6.755, 10.139, 24.135], [9.418, 4.889, 23.036], [8.05, 8.389, 24.509], [-0.066, 1.622, 19.31], [0.359, 8.386, 24.562], [7.931, 4.346, 13.406], [0.025, 8.104, 19.398], [9.336, 8.708, 20.864], [2.802, 5.687, 14.257], [8.216, 5.693, 16.394], [3.88, 10.568, 18.533], [8.007, 6.639, 22.553], [0.034, 6.638, 22.741], [5.608, 4.889, 24.56], [6.21, 3.463, 17.879], [0.992, 3.452, 19.717], [4.171, 4.889, 23.031], [5.606, 1.388, 24.562], [2.753, 3.134, 22.548], [2.799, 1.39, 24.511], [3.661, 4.844, 20.797], [8.004, 3.142, 22.551], [3.94, 3.036, 18.784], [5.286, 10.14, 22.742], [9.647, 5.143, 14.031], [4.02, 7.512, 16.701], [1.372, 3.0, 15.122], [0.531, 2.439, 13.176], [8.128, 8.532, 16.206], [7.03, 3.246, 14.772], [7.97, 3.618, 16.724], [9.321, 10.487, 18.608], [5.769, 6.332, 17.531], [8.793, 7.222, 14.454], [9.353, 8.129, 12.534], [6.803, 7.115, 20.628], [6.092, 1.315, 14.743], [2.975, 10.172, 12.719], [2.739, 0.345, 16.774], [3.491, 6.316, 18.664], [0.886, 5.247, 15.184], [7.593, 3.206, 20.439], [7.192, 8.704, 19.064], [5.049, 6.046, 14.337], [8.991, 3.148, 18.724], [9.6, 10.569, 13.129], [7.113, 6.123, 13.768], [0.237, 4.234, 17.04]]}, "run_times": ["melt and quench of 2 cells with the learned potential PET-MAD, 64 runs (168 atoms): 2,308 to 5,326 s each on 4 vCPUs (AMD EPYC, Intel Xeon).", "r²SCAN relaxation, 125 runs (168 atoms): 147 to 1,434 s each on 16 vCPUs (AMD EPYC, Intel Xeon).", "HSE06 single point, 4 runs (168 atoms): 546 to 1,213 s each on 16 vCPUs (AMD EPYC, Intel Xeon)."]}